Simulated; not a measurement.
{"material": "amorphous SiO₂/largely crystalline HfO₂ with an oxide layer of 50% Be and 50% C, at 3.6×10¹⁴ cations/cm²", "family": "thinner and thicker dipole layers between amorphous silica and largely crystalline hafnia", "design": {"dopant": "Be", "codopant": "C", "share": 50, "cations": 4}, "added_cations_1e14_per_cm2": {"Be": 1.81, "C": 1.81}, "method": "Learned potentials made this structure. NEP89 quenched the two films, and PET-MAD relaxed them, and then, with every mass set to 25 u, melted the middle of the stack at 5000 K, held it at 3200 K for 4.5 ps, cooled it to 1400 K in 9 ps and then to 100 K, and relaxed it. r²SCAN at 500 eV (PAW, Γ point, dipole correction) then relaxed it for up to 12 steps, towards 0.12 eV/Å. Atoms tagged 0 stayed where the potentials put them, and those tagged 2 moved as one body. The undoped stacks' and crystalline oxides' values were calculated beforehand in the DFT code, with the same PAW files. A threshold shift is the vacuum step of a blank, which is the same stack with a layer of HfO₂, less this stack's. In trials with C alone, at eight cations a cell, no chain of bonds joined the silica to the hafnia in 12 of 16 cells. The shift of such a cell is that of two separate faces with the oxide between them, and not of a bonded gate stack. About half of the carbon was free CO₂. The blank's layer has as many cations as this one. What HSE06 adds to the blank is taken from a blank with eight. No cell was tested for whether bonds still join the silica to the hafnia.", "check_against_measurements": "At this dose the method failed its check. With La, Al and Y, mean shifts from the blank were 0.165 V off, where predicting no shift gives 0.166, though the three came out in the measured order. From the stack with no layer, which wasn't the check's zero, they were 0.05 V off. The measured values were interpolated or scaled from other doses, and the other elements and quantities are unchecked at this one. No measured shift was compared for Be. No measured shift was compared for C.", "limits": "There is no silicon channel, gate metal or fixed charge, and the layer was put at the interface by hand. The potentials have no explicit long-range electrostatics. PET-MAD's energies favour large dipoles more than r²SCAN's do, so it probably exaggerates differences between layers. The slab's free faces can set its gap. The melt's height is fixed by an assumed volume for each oxide, which the added thickness mostly repeats.", "note": "This is one small glass. Its step scatters from glass to glass by 0.6 to 1.2 V, depending on the layer, so only the mean of many is a prediction. A state's shares are as the DFT code divides it among the atoms, and another division would give other shares.", "zero_of_the_shifts": "The blank only adds HfO₂ to HfO₂, which should shift nothing, yet its vacuum step lies 0.21 ± 0.05 V from that of the stack with no layer, for an unknown cause. So the zero of these shifts is unsure by about that much, and those from the blank were mostly more negative than the measured ones. This layer's mean shift is negative from the blank and positive from the stack with no layer, so the calculation doesn't show which way it moves a threshold.", "threshold_shift_of_all_cells_V": {"mean": -0.078, "standard_error": 0.097, "cells": 120, "mean_from_the_stack_with_no_layer": 0.145}, "r2SCAN": {"vacuum_step_hafnia_less_silica_eV": -1.995, "slab_gap_eV": 3.334, "highest_filled_state_shares": {"O": 0.94, "Si": 0.04, "Hf": 0.0, "Be": 0.02, "C": 0.0}, "lowest_empty_state_shares": {"O": 0.39, "Si": 0.0, "Hf": 0.6, "Be": 0.0, "C": 0.0}, "threshold_shift_V": 0.766, "largest_force_left_eV_per_angstrom": 0.101, "dopants": {"Be": {"effective_coordination_number": 3.25, "oxygen_bond_angstrom": 1.591, "share_of_its_oxygens_on_Si": 0.43, "share_of_its_oxygens_on_Hf": 0.43}, "C": {"effective_coordination_number": 2.49, "oxygen_bond_angstrom": 1.218, "share_of_its_oxygens_on_Si": 0.0, "share_of_its_oxygens_on_Hf": 0.4}}, "Si_O_Si_bridges": 41, "oxygens_on_one_Si": 14, "O_O_bonds": 0}, "structure_from_the_learned_potentials": {"cell_angstrom": [10.5, 10.5, 28.0], "elements": "O Si Si O O O Si O O O O Si O Si Si O Si Si O O O Si Si O O O O O O O O O Si O O O Si Si O O O Si O O O O Si O Si O Si O O O O Si O O Si Si O O Si Si O O Si O Si O O O Hf O O Hf O O Hf O O O Hf Hf Hf O O Hf O O Hf O O Hf O O O Hf O O O O O O Hf Hf O O O O O O O O O O O Hf Hf O O O O O O Hf Hf O O Hf O O Hf Hf Hf O O O O Hf O Hf Hf Hf O O Be O O O C O C Be", "tags": "1101111001111010111110111011011110010100000000110000011001111100100100001221221122211221221112221111111221112112122212211121221222112222211112211111111111", "positions_angstrom": [[1.689, 2.552, 9.518], [2.122, 8.377, 9.529], [0.545, 3.571, 8.975], [3.809, 9.24, 17.912], [10.442, 4.35, 10.19], [7.507, 2.109, 13.006], [0.703, 7.768, 12.338], [4.433, 6.752, 5.388], [5.133, 9.379, 5.884], [7.489, 9.02, 9.855], [4.845, 5.476, 9.6], [9.732, 5.53, 10.957], [5.368, 0.17, 10.776], [8.955, 9.348, 7.024], [4.37, 4.543, 15.616], [5.259, 4.156, 5.444], [0.318, 0.427, 14.359], [6.707, 8.383, 11.202], [10.45, 9.779, 15.441], [4.424, 2.231, 9.703], [8.644, 4.862, 12.016], [8.358, 6.497, 8.278], [2.905, 1.251, 13.146], [1.396, 7.675, 13.829], [2.577, 6.777, 9.472], [4.256, 7.725, 7.825], [9.097, 6.483, 9.788], [0.406, 6.16, 11.974], [6.817, 6.023, 8.202], [4.478, 1.12, 13.379], [9.587, 0.512, 13.275], [7.116, 6.801, 11.49], [5.597, 1.017, 9.469], [9.848, 2.943, 8.001], [9.446, 10.3, 8.238], [1.817, 0.176, 13.789], [4.066, 5.213, 5.822], [2.991, 2.486, 10.496], [5.896, 3.523, 7.854], [5.955, 1.586, 5.929], [10.474, 4.151, 5.711], [6.244, 3.152, 6.308], [1.408, 8.662, 8.061], [2.59, 8.597, 5.821], [10.284, 9.016, 6.099], [8.441, 7.936, 7.598], [7.046, 5.192, 11.603], [9.252, 0.117, 10.842], [6.064, 0.06, 6.542], [7.864, 3.404, 6.122], [1.165, 8.214, 6.528], [2.559, 4.74, 5.374], [1.379, 4.453, 7.877], [7.281, 1.197, 9.379], [2.612, 1.3, 11.57], [1.242, 4.994, 6.326], [0.971, 6.608, 6.357], [3.209, 9.485, 9.776], [8.953, 9.872, 12.238], [8.327, 10.431, 9.512], [5.132, 8.253, 11.198], [7.031, 4.338, 10.189], [9.262, 3.897, 6.786], [3.867, 6.323, 8.615], [0.108, 1.938, 14.927], [5.434, 0.229, 8.042], [4.122, 8.143, 6.227], [1.26, 8.374, 10.962], [6.134, 4.733, 8.915], [9.126, 5.378, 7.428], [7.634, 10.082, 6.385], [3.843, 5.244, 7.421], [9.752, 4.835, 16.114], [5.591, 7.686, 20.809], [5.589, 10.41, 20.616], [9.282, 2.857, 13.449], [9.09, 7.686, 20.808], [7.342, 5.2, 22.57], [1.027, 7.903, 15.838], [3.251, 4.078, 16.814], [9.093, 10.409, 20.616], [0.34, 2.759, 22.62], [9.09, 3.907, 22.197], [5.732, 2.697, 13.394], [1.988, 4.451, 13.043], [3.839, 5.2, 22.571], [9.088, 2.435, 20.808], [2.025, 5.359, 18.276], [3.839, 8.008, 22.622], [7.34, 2.758, 22.626], [2.391, 0.153, 18.456], [1.166, 9.166, 17.541], [8.821, 8.965, 18.026], [9.092, 9.156, 22.199], [0.341, 8.008, 22.622], [0.341, 10.451, 22.573], [8.981, 1.561, 16.993], [9.132, 7.114, 18.39], [5.992, 4.501, 12.576], [3.522, 5.08, 14.351], [8.606, 4.459, 17.739], [9.815, 6.87, 16.387], [5.839, 10.222, 17.845], [0.339, 5.201, 22.571], [2.091, 3.906, 22.197], [5.538, 6.272, 18.196], [7.409, 9.689, 15.294], [7.441, 9.322, 12.384], [7.34, 10.449, 22.573], [7.14, 1.694, 19.016], [0.408, 3.382, 12.527], [9.092, 5.16, 20.613], [4.019, 1.192, 19.007], [2.091, 10.409, 20.616], [5.591, 5.16, 20.614], [5.591, 2.435, 20.81], [5.612, 8.091, 17.431], [5.591, 3.907, 22.197], [7.34, 6.571, 21.097], [3.743, 6.246, 18.954], [0.692, 3.905, 17.466], [2.553, 2.65, 14.001], [2.091, 2.434, 20.808], [7.353, 6.551, 18.97], [3.84, 2.759, 22.623], [3.84, 1.32, 21.099], [8.806, 2.653, 18.545], [7.341, 8.008, 22.624], [2.089, 5.16, 20.614], [2.09, 9.156, 22.198], [5.278, 3.266, 15.205], [0.283, 1.086, 18.919], [0.339, 6.57, 21.096], [5.591, 9.156, 22.199], [0.339, 1.32, 21.097], [2.09, 7.686, 20.806], [3.84, 10.45, 22.574], [0.416, 6.439, 18.961], [8.596, 4.096, 14.789], [9.958, 10.407, 17.43], [0.865, 4.551, 14.931], [7.339, 1.32, 21.099], [3.84, 6.571, 21.096], [1.775, 2.918, 15.953], [5.375, 5.5, 16.462], [7.172, 7.42, 14.884], [5.628, 0.824, 18.961], [2.013, 1.185, 16.82], [9.826, 8.561, 12.613], [3.048, 3.815, 11.475], [5.082, 9.23, 17.752], [2.082, 6.591, 16.766], [7.273, 8.56, 15.067], [4.435, 9.478, 10.645]]}, "structure_after_r2SCAN": {"cell_angstrom": [10.5, 10.5, 28.0], "elements": "O Si Si O O O Si O O O O Si O Si Si O Si Si O O O Si Si O O O O O O O O O Si O O O Si Si O O O Si O O O O Si O Si O Si O O O O Si O O Si Si O O Si Si O O Si O Si O O O Hf O O Hf O O Hf O O O Hf Hf Hf O O Hf O O Hf O O Hf O O O Hf O O O O O O Hf Hf O O O O O O O O O O O Hf Hf O O O O O O Hf Hf O O Hf O O Hf Hf Hf O O O O Hf O Hf Hf Hf O O Be O O O C O C Be", "tags": "1101111001111010111110111011011110010100000000110000011001111100100100001221221122211221221112221111111221112112122212211121221222112222211112211111111111", "positions_angstrom": [[1.662, 2.523, 9.505], [2.136, 8.4, 9.508], [0.545, 3.571, 8.975], [3.859, 9.502, 17.691], [10.474, 4.411, 10.164], [7.476, 2.172, 12.977], [0.683, 7.86, 12.282], [4.433, 6.752, 5.388], [5.133, 9.379, 5.884], [7.505, 9.048, 9.852], [4.846, 5.479, 9.602], [9.745, 5.574, 10.929], [5.374, 0.209, 10.78], [8.955, 9.348, 7.024], [4.442, 4.658, 15.509], [5.259, 4.156, 5.444], [0.284, 0.598, 14.333], [6.728, 8.418, 11.201], [10.393, 9.97, 15.426], [4.417, 2.22, 9.633], [8.658, 4.868, 11.975], [8.358, 6.497, 8.278], [2.906, 1.289, 13.114], [1.418, 7.826, 13.746], [2.585, 6.795, 9.478], [4.256, 7.725, 7.825], [9.088, 6.52, 9.782], [0.385, 6.241, 11.95], [6.817, 6.023, 8.202], [4.465, 1.125, 13.407], [9.569, 0.617, 13.235], [7.156, 6.837, 11.505], [5.602, 1.026, 9.452], [9.848, 2.943, 8.001], [9.446, 10.3, 8.238], [1.777, 0.275, 13.778], [4.066, 5.213, 5.822], [2.997, 2.466, 10.433], [5.896, 3.523, 7.854], [5.955, 1.586, 5.929], [10.474, 4.151, 5.711], [6.244, 3.152, 6.308], [1.408, 8.662, 8.061], [2.59, 8.597, 5.821], [10.284, 9.016, 6.099], [8.441, 7.936, 7.598], [7.045, 5.23, 11.589], [9.244, 0.186, 10.822], [6.064, 0.06, 6.542], [7.864, 3.404, 6.122], [1.165, 8.214, 6.528], [2.559, 4.74, 5.374], [1.379, 4.453, 7.877], [7.281, 1.221, 9.362], [2.643, 1.305, 11.536], [1.242, 4.994, 6.326], [0.971, 6.608, 6.357], [3.225, 9.498, 9.78], [8.94, 9.955, 12.221], [8.33, 10.46, 9.495], [5.156, 8.272, 11.177], [7.036, 4.353, 10.189], [9.262, 3.897, 6.786], [3.867, 6.323, 8.615], [0.125, 2.131, 14.833], [5.434, 0.229, 8.042], [4.122, 8.143, 6.227], [1.212, 8.431, 10.891], [6.134, 4.733, 8.915], [9.126, 5.378, 7.428], [7.634, 10.082, 6.385], [3.843, 5.244, 7.421], [9.85, 5.022, 15.874], [5.642, 7.985, 20.614], [5.64, 10.708, 20.42], [9.267, 2.973, 13.31], [9.141, 7.984, 20.612], [7.393, 5.498, 22.375], [1.068, 8.127, 15.727], [3.306, 4.266, 16.72], [9.144, 10.708, 20.421], [0.39, 3.058, 22.425], [9.141, 4.206, 22.002], [5.699, 2.731, 13.354], [2.038, 4.533, 12.886], [3.89, 5.499, 22.375], [9.139, 2.734, 20.612], [2.09, 5.564, 18.109], [3.89, 8.307, 22.427], [7.391, 3.057, 22.43], [2.455, 0.391, 18.267], [1.192, 9.416, 17.46], [8.867, 8.965, 17.872], [9.142, 9.455, 22.004], [0.392, 8.307, 22.426], [0.392, 10.749, 22.377], [9.008, 1.709, 16.853], [9.155, 7.08, 18.16], [5.992, 4.549, 12.566], [3.58, 5.122, 14.227], [8.736, 4.788, 17.58], [9.891, 7.037, 16.169], [5.92, 10.417, 17.704], [0.39, 5.499, 22.375], [2.142, 4.205, 22.002], [5.553, 6.51, 17.995], [7.366, 9.864, 15.203], [7.434, 9.386, 12.375], [7.391, 10.748, 22.377], [7.216, 1.96, 18.833], [0.456, 3.448, 12.446], [9.143, 5.458, 20.418], [4.088, 1.449, 18.817], [2.142, 10.708, 20.42], [5.642, 5.459, 20.419], [5.642, 2.734, 20.614], [5.618, 8.312, 17.172], [5.642, 4.205, 22.002], [7.391, 6.87, 20.901], [3.774, 6.521, 18.77], [0.72, 4.087, 17.284], [2.585, 2.739, 13.879], [2.142, 2.733, 20.612], [7.328, 6.77, 18.805], [3.891, 3.058, 22.428], [3.891, 1.618, 20.903], [8.918, 2.89, 18.33], [7.392, 8.307, 22.429], [2.14, 5.459, 20.419], [2.142, 9.455, 22.003], [5.313, 3.331, 15.176], [0.302, 1.393, 18.749], [0.39, 6.869, 20.901], [5.642, 9.455, 22.004], [0.39, 1.619, 20.902], [2.141, 7.985, 20.61], [3.891, 10.749, 22.378], [0.488, 6.653, 18.782], [8.632, 4.22, 14.66], [9.911, 10.522, 17.424], [0.952, 4.724, 14.747], [7.39, 1.619, 20.903], [3.891, 6.87, 20.901], [1.846, 3.106, 15.804], [5.45, 5.66, 16.294], [7.287, 7.575, 14.816], [5.682, 1.048, 18.784], [2.123, 1.38, 16.627], [9.81, 8.641, 12.582], [3.1, 3.82, 11.364], [5.133, 9.459, 17.54], [2.138, 6.806, 16.611], [7.315, 8.723, 14.993], [4.457, 9.498, 10.632]]}, "run_times": ["melt and quench of 2 cells with the learned potential PET-MAD, 64 runs (154 atoms): 2,190 to 4,213 s each on 4 vCPUs (AMD EPYC, Intel Xeon).", "r²SCAN relaxation, 121 runs (154 atoms): 111 to 4,008 s each on 16 vCPUs (AMD EPYC, Intel Xeon).", "HSE06 single point, 4 runs (154 atoms): 328 to 388 s each on 16 vCPUs (AMD EPYC)."]}